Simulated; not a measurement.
{"formula": "Ba2Ag6Ga3", "space_group": "P-62m", "property": "relaxed structure and formation energy", "method": {"name": "r²SCAN", "program": "dft", "known_error": "On alloys and other crystals with few anions or none in our tests, it missed measured formation enthalpies by 0.05 eV per atom and volumes by 1.5% on average. Its competing phases and elements may have used any of our builds. Put on one zero, their energies agreed within 0.13 meV per atom in nine of ten, but about one magnetic run in fifty ended in another state."}, "notes": ["A learned potential took the relaxation's first steps, and DFT finished it. No distortion of lower symmetry was looked for, except any that an order of spins or orbitals brings, so the crystal may be unstable against one.", "The hull is built from a list of measured and predicted phases of these elements, in the same method. Most of those were relaxed by a learned potential and then loosely by DFT, which in a few left the potential's cell as it was.", "In our tests the cohesive energies of 22 transition metals missed by 0.4 eV per atom on average, and a compound carries its elements' errors in proportion.", "The states at the Fermi level are averaged over about 0.1 eV.", "A label such as Ag1 counts that element's sites, in the structure's order.", "The formation energy is relative to bcc Ba, fcc Ag and α-Ga.", "Our list of phases has no other structure of this formula, so none was compared."], "structure": {"cell": {"a": 8.054, "c": 4.641}, "sites": [["Ba", "2c", "1/3", "2/3", 0], ["Ag", "3f", 0.1981, 0, 0], ["Ag", "3g", 0.7028, 0, 0.5], ["Ga", "3g", 0.3577, 0, 0.5]], "relaxed_in": "r²SCAN", "before_relaxation": {"source": "a calculated one from the Alexandria database", "space_group": "P-62m", "cell": {"a": 8.247, "c": 4.525}, "sites": [["Ba", "2c", "1/3", "2/3", 0], ["Ag", "3f", 0.1963, 0, 0], ["Ag", "3g", 0.7047, 0, 0.5], ["Ga", "3g", 0.3654, 0, 0.5]]}}, "values": {"formation_energy_eV_per_atom": -0.196, "energy_above_hull_meV_per_atom": 91, "cohesive_energy_eV_per_atom": 2.91, "band_gap_eV": 0.0, "states_at_fermi_level_per_eV_per_atom": 0.65, "unenhanced_sommerfeld_coefficient_mJ_per_K2_per_mol_of_atoms": 1.53, "density_g_per_cm3": 7.2, "volume_Å3_per_atom": 23.7, "magnetic_order": "none", "dimensions_of_bonding": 3, "is_polar": false, "nearest_neighbours_Å": {"Ag–Ga": 2.65, "Ba–Ag": 3.36}, "neighbours": {"Ba": "9 Ag (3 at 3.36 and 6 at 3.67 Å) and 6 Ga at 3.48 Å", "Ag1": "2 Ga at 2.65 Å, 6 Ag (2 at 2.76 and 4 at 3.14 Å) and 2 Ba at 3.36 Å", "Ag2": "3 Ga (2 at 2.67 and 1 at 2.78 Å), 4 Ag at 3.14 Å and 4 Ba at 3.67 Å", "Ga": "5 Ag (2 at 2.65, 2 at 2.67 and 1 at 2.78 Å) and 4 Ba at 3.48 Å"}, "lowest_mixture_of_other_formulas": [{"formula": "BaAg5", "space_group": "P6/mmm", "share_of_atoms": 0.545, "formation_energy_eV_per_atom": -0.164, "structure_is_from": "the Materials Project"}, {"formula": "BaAgGa3", "space_group": "Cmcm", "share_of_atoms": 0.455, "formation_energy_eV_per_atom": -0.433, "structure_is_by_analogy": true}], "energy_above_that_mixture_meV_per_atom": 91}, "notes_on_the_results": {"notes": ["No lower state came from starting with parallel or opposed spins."]}, "run_times": {"relaxation_and_ground_state": ["The learned potential PET-MAD, first guess at the structure, which DFT may not use (11 atoms): 12 s on 4 vCPUs (AMD EPYC).", "r²SCAN single point, 8 runs (11 atoms): from 17 s (45 k-points, spin-polarised) to 46 s (200 k-points, spin-polarised, light settings) on 4 vCPUs (Intel Xeon), summing to 4.2 min.", "r²SCAN single point, 5 runs (spin-polarised, light settings): from 18 s (22 atoms, 100 k-points) to 51 s (22 atoms, 180 k-points) on 16 vCPUs, summing to 2.8 min.", "r²SCAN relaxation, 2 runs (11 atoms): 8 s (200 k-points, 4 steps) and 13 s (396 k-points, 6 steps) on 16 vCPUs (AMD EPYC).", "r²SCAN single point with band energies (11 atoms, 225 k-points, bands at 88 k-points): 18 s on 16 vCPUs (AMD EPYC).", "Together these used 72 vCPU-minutes."]}}